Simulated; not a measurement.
{"series": "Wet etching by water, with 6 further water molecules: Si(GeH₃)–GeH₃, with H or OH on the centre", "what_changes": "the number of OH groups on the centre", "about": "These values are gathered from the members' own records, and the series may have further members that aren't given here. A pair of members is compared in the methods that have both. The methods disagree on it if two put it in opposite orders, each by more than any stated margin, and it's otherwise too close to tell if one is within that margin. Signs are counted likewise. A percentage is null where the mean size is within the margin. Agreement between methods doesn't show that they're right.", "quantities": [{"quantity": "the free-energy barrier at 25 °C, in kJ/mol, as the largest rise from the separate reactants, their complex or an intermediate", "methods_and_checks": ["Each cluster is a free molecule, whose name gives the bond that breaks after a dash, or as atoms 1 and 2 of its SMILES, and one step's rate isn't a film's etch rate. The functionals' values are def2-TZVPD single points by PySCF 2.15.1, in SMD water unless another continuum is named, on B3LYP-D4's structures, which a learned potential proposed, and with B3LYP-D4's vibrations. Any CCSD(T) is Psi4 1.11's DLPNO, with MP2's correction to the basis limit and ωB97M-V's solvation. The separate reactants are the cluster alone, and the etchant with its waters, each at 1 mol/L but for water, which is pure. Every method's barrier is along the path whose top is the lowest found by ωB97M-V, though it may start from a minimum beside that path, and every method's highest free energy is on that same path, which needn't be the lowest by the other methods. These calculations missed their check against measurements. ωB97M-V's barriers are 13 kJ/mol (17%) off on average for molecules in water, and order 49 of 53 clearly different pairs rightly, but its differences are about as far off as the measured ones are large. Against films' etch rates it's 27 kJ/mol (30%) off for Si, Ge and their compounds, and 44 (54%) too low for metals' oxides. It orders only 24 of 35 clear pairs of films rightly, and wrongly makes nitride faster than silica in dilute HF, and Ge slower than Si in H₂O₂."], "members": [{"member": "SiH₂(GeH₃)–GeH₃", "note": "Associative.", "ωB97M-V": 102.1, "PBE0-D3(BJ)": 100.3, "r²SCAN-D4": 97.3, "LC-ωPBE-D3(BJ)": 115.4, "ωB97M-V in C-PCM": 112.9}, {"member": "Si(GeH₃)(OH)₂–GeH₃", "note": "Associative.", "ωB97M-V": 73.7, "PBE0-D3(BJ)": 66.2, "r²SCAN-D4": 57.0, "LC-ωPBE-D3(BJ)": 84.2, "ωB97M-V in C-PCM": 78.6}], "agreement": {"margin": 4.0, "all methods": {"on_each_member's_sign": {"agree": 2, "disagree": 0}, "on_each_pair's_order": {"agree": 1, "disagree": 0}}, "PBE0-D3(BJ) against ωB97M-V": {"on_each_member's_sign": {"agree": 2, "disagree": 0}, "on_each_pair's_order": {"agree": 1, "disagree": 0}, "mean_difference": -4.65, "mean_absolute_difference_as_percent_of_the_mean_size": 5.3, "mean_absolute_difference_in_changes_between_members_as_percent_of_their_mean_size": 20.1}, "r²SCAN-D4 against ωB97M-V": {"on_each_member's_sign": {"agree": 2, "disagree": 0}, "on_each_pair's_order": {"agree": 1, "disagree": 0}, "mean_difference": -10.8, "mean_absolute_difference_as_percent_of_the_mean_size": 12.2, "mean_absolute_difference_in_changes_between_members_as_percent_of_their_mean_size": 41.9}, "LC-ωPBE-D3(BJ) against ωB97M-V": {"on_each_member's_sign": {"agree": 2, "disagree": 0}, "on_each_pair's_order": {"agree": 1, "disagree": 0}, "mean_difference": 11.9, "mean_absolute_difference_as_percent_of_the_mean_size": 13.5, "mean_absolute_difference_in_changes_between_members_as_percent_of_their_mean_size": 9.9}, "ωB97M-V in C-PCM against ωB97M-V": {"on_each_member's_sign": {"agree": 2, "disagree": 0}, "on_each_pair's_order": {"agree": 1, "disagree": 0}, "mean_difference": 7.85, "mean_absolute_difference_as_percent_of_the_mean_size": 8.9, "mean_absolute_difference_in_changes_between_members_as_percent_of_their_mean_size": 20.8}}}, {"quantity": "the path's highest free energy above the separate reactants at 25 °C, in kJ/mol", "methods_and_checks": ["Each cluster is a free molecule, whose name gives the bond that breaks after a dash, or as atoms 1 and 2 of its SMILES, and one step's rate isn't a film's etch rate. The functionals' values are def2-TZVPD single points by PySCF 2.15.1, in SMD water unless another continuum is named, on B3LYP-D4's structures, which a learned potential proposed, and with B3LYP-D4's vibrations. Any CCSD(T) is Psi4 1.11's DLPNO, with MP2's correction to the basis limit and ωB97M-V's solvation. The separate reactants are the cluster alone, and the etchant with its waters, each at 1 mol/L but for water, which is pure. Every method's barrier is along the path whose top is the lowest found by ωB97M-V, though it may start from a minimum beside that path, and every method's highest free energy is on that same path, which needn't be the lowest by the other methods. These calculations missed their check against measurements. ωB97M-V's barriers are 13 kJ/mol (17%) off on average for molecules in water, and order 49 of 53 clearly different pairs rightly, but its differences are about as far off as the measured ones are large. Against films' etch rates it's 27 kJ/mol (30%) off for Si, Ge and their compounds, and 44 (54%) too low for metals' oxides. It orders only 24 of 35 clear pairs of films rightly, and wrongly makes nitride faster than silica in dilute HF, and Ge slower than Si in H₂O₂."], "members": [{"member": "SiH₂(GeH₃)–GeH₃", "ωB97M-V": 102.1, "PBE0-D3(BJ)": 100.3, "r²SCAN-D4": 97.3, "LC-ωPBE-D3(BJ)": 115.4, "ωB97M-V in C-PCM": 112.9}, {"member": "Si(GeH₃)(OH)₂–GeH₃", "ωB97M-V": 73.7, "PBE0-D3(BJ)": 66.2, "r²SCAN-D4": 57.0, "LC-ωPBE-D3(BJ)": 84.2, "ωB97M-V in C-PCM": 78.6}], "agreement": {"margin": 4.0, "all methods": {"on_each_member's_sign": {"agree": 2, "disagree": 0}, "on_each_pair's_order": {"agree": 1, "disagree": 0}}, "PBE0-D3(BJ) against ωB97M-V": {"on_each_member's_sign": {"agree": 2, "disagree": 0}, "on_each_pair's_order": {"agree": 1, "disagree": 0}, "mean_difference": -4.65, "mean_absolute_difference_as_percent_of_the_mean_size": 5.3, "mean_absolute_difference_in_changes_between_members_as_percent_of_their_mean_size": 20.1}, "r²SCAN-D4 against ωB97M-V": {"on_each_member's_sign": {"agree": 2, "disagree": 0}, "on_each_pair's_order": {"agree": 1, "disagree": 0}, "mean_difference": -10.8, "mean_absolute_difference_as_percent_of_the_mean_size": 12.2, "mean_absolute_difference_in_changes_between_members_as_percent_of_their_mean_size": 41.9}, "LC-ωPBE-D3(BJ) against ωB97M-V": {"on_each_member's_sign": {"agree": 2, "disagree": 0}, "on_each_pair's_order": {"agree": 1, "disagree": 0}, "mean_difference": 11.9, "mean_absolute_difference_as_percent_of_the_mean_size": 13.5, "mean_absolute_difference_in_changes_between_members_as_percent_of_their_mean_size": 9.9}, "ωB97M-V in C-PCM against ωB97M-V": {"on_each_member's_sign": {"agree": 2, "disagree": 0}, "on_each_pair's_order": {"agree": 1, "disagree": 0}, "mean_difference": 7.85, "mean_absolute_difference_as_percent_of_the_mean_size": 8.9, "mean_absolute_difference_in_changes_between_members_as_percent_of_their_mean_size": 20.8}}}, {"quantity": "the free energy of the whole reaction with the neutral reagent, between separate molecules with no explicit water at 25 °C, in kJ/mol", "methods_and_checks": ["Each cluster is a free molecule, whose name gives the bond that breaks after a dash, or as atoms 1 and 2 of its SMILES, and one step's rate isn't a film's etch rate. The functionals' values are def2-TZVPD single points by PySCF 2.15.1, in SMD water unless another continuum is named, on B3LYP-D4's structures, which a learned potential proposed, and with B3LYP-D4's vibrations. Any CCSD(T) is Psi4 1.11's DLPNO, with MP2's correction to the basis limit and ωB97M-V's solvation. The separate reactants are the cluster alone, and the etchant with its waters, each at 1 mol/L but for water, which is pure.", "Against eight measured equilibria, ωB97M-V's net reactions are 28 kJ/mol (109%) too favourable for the four in which HF replaces a borate's OH, and 6 (47%) off on average for the rest."], "members": [{"member": "SiH₂(GeH₃)–GeH₃", "ωB97M-V": -59.7, "PBE0-D3(BJ)": -43.1, "r²SCAN-D4": -55.2, "LC-ωPBE-D3(BJ)": -50.8, "CCSD(T)": -54.7, "ωB97M-V in C-PCM": -63.8}, {"member": "Si(GeH₃)(OH)₂–GeH₃", "ωB97M-V": -110.1, "PBE0-D3(BJ)": -94.5, "r²SCAN-D4": -108.8, "LC-ωPBE-D3(BJ)": -100.9, "CCSD(T)": -106.2, "ωB97M-V in C-PCM": -114.1}], "agreement": {"margin": 4.0, "all methods": {"on_each_member's_sign": {"agree": 2, "disagree": 0}, "on_each_pair's_order": {"agree": 1, "disagree": 0}}, "PBE0-D3(BJ) against ωB97M-V": {"on_each_member's_sign": {"agree": 2, "disagree": 0}, "on_each_pair's_order": {"agree": 1, "disagree": 0}, "mean_difference": 16.1, "mean_absolute_difference_as_percent_of_the_mean_size": 19.0, "mean_absolute_difference_in_changes_between_members_as_percent_of_their_mean_size": 2.0}, "r²SCAN-D4 against ωB97M-V": {"on_each_member's_sign": {"agree": 2, "disagree": 0}, "on_each_pair's_order": {"agree": 1, "disagree": 0}, "mean_difference": 2.9, "mean_absolute_difference_as_percent_of_the_mean_size": 3.4, "mean_absolute_difference_in_changes_between_members_as_percent_of_their_mean_size": 6.3}, "LC-ωPBE-D3(BJ) against ωB97M-V": {"on_each_member's_sign": {"agree": 2, "disagree": 0}, "on_each_pair's_order": {"agree": 1, "disagree": 0}, "mean_difference": 9.05, "mean_absolute_difference_as_percent_of_the_mean_size": 10.7, "mean_absolute_difference_in_changes_between_members_as_percent_of_their_mean_size": 0.6}, "CCSD(T) against ωB97M-V": {"on_each_member's_sign": {"agree": 2, "disagree": 0}, "on_each_pair's_order": {"agree": 1, "disagree": 0}, "mean_difference": 4.45, "mean_absolute_difference_as_percent_of_the_mean_size": 5.2, "mean_absolute_difference_in_changes_between_members_as_percent_of_their_mean_size": 2.2}, "ωB97M-V in C-PCM against ωB97M-V": {"on_each_member's_sign": {"agree": 2, "disagree": 0}, "on_each_pair's_order": {"agree": 1, "disagree": 0}, "mean_difference": -4.05, "mean_absolute_difference_as_percent_of_the_mean_size": 4.8, "mean_absolute_difference_in_changes_between_members_as_percent_of_their_mean_size": 0.2}}}]}